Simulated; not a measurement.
{"formula": "RbGd2CuTe4", "space_group": "Cmcm", "property": "magnetic ordering temperature, exchange couplings and magnons", "method": {"name": "r²SCAN+rVV10 fit to collinear orders' energies, with a classical Monte Carlo", "program": "The DFT code and UppASD 6.0.2", "known_error": "Our tests had too few crystals with such spins to give its error."}, "notes": ["The couplings are from the energies of collinear orders, with the relaxed crystal held. 17 runs were made, in cells of up to 32 atoms. The k-meshes have 18 to 48 points.", "The magnons are from linear spin-wave theory without anisotropy.", "The Curie–Weiss temperature is much rougher than an ordering temperature, and can have the wrong sign where couplings compete.", "A coupling's neighbours are the number of such pairs that an atom of its first site has, on average.", "With the same couplings, quantum spins S would have mean-field and Curie–Weiss temperatures (S + 1)/S times as large as these classical ones.", "The model leaves out the spins' dipolar energy, which matters where they order at a few kelvin.", "The values leave out spin–orbit coupling.", "The remaining notes are on the crystal's structure and ground state.", "Without spin–orbit coupling, a narrow gap in r²SCAN+rVV10 of a compound of Sb, Te, Hg or Tl can be too wide as well as too narrow.", "With spin–orbit coupling a gap in r²SCAN+rVV10 is usually too narrow, so it needn't be nearer the real one than the gap without.", "r²SCAN+rVV10 can choose the wrong magnetic order, or give one to a crystal that really has none."], "caution": "Some of these results are doubtful; see the notes after them.", "values": {"neel_temperature_K": 10, "mean_field_temperature_K": 15, "curie_weiss_temperature_K": -18, "model_keeps_the_order": true, "magnon_bandwidth_meV": 1.2, "fastest_magnon_speed_km_per_s": 0.6, "slowest_magnon_speed_km_per_s": 0.32, "mean_spins_with_what_they_induce_μB": {"Gd": 7.0}, "chief_couplings": [{"pair": "Gd–Gd", "distance_Å": 4.4, "neighbours": 2, "spins": "parallel", "J_meV": -0.03}, {"pair": "Gd–Gd", "distance_Å": 4.54, "neighbours": 1, "spins": "opposed", "J_meV": -0.19}, {"pair": "Gd–Gd", "distance_Å": 4.57, "neighbours": 2, "spins": "opposed", "J_meV": -0.74}, {"pair": "Gd–Gd", "distance_Å": 5.74, "neighbours": 1, "spins": "opposed", "J_meV": -0.53}, {"pair": "Gd–Gd", "distance_Å": 6.33, "neighbours": 2, "spins": "opposed", "J_meV": -0.97}, {"pair": "Gd–Gd", "distance_Å": 7.23, "neighbours": 2, "spins": "opposed", "J_meV": -0.06}, {"pair": "Gd–Gd", "distance_Å": 8.72, "neighbours": 2, "spins": "parallel", "J_meV": -0.01}, {"pair": "Gd–Gd", "distance_Å": 8.73, "neighbours": 4, "spins": "parallel", "J_meV": -0.08}]}, "structure": {"cell": {"a": 4.402, "b": 15.197, "c": 15.386}, "sites": [["Rb", "4c", 0, 0.1101, 0.25], ["Gd", "8f", 0, 0.3651, 0.0636], ["Cu", "4c", 0, 0.8385, 0.25], ["Te", "4a", 0, 0, 0], ["Te", "4c", 0, 0.4319, 0.25], ["Te", "8f", 0, 0.2659, 0.6136]], "relaxed_in": "r²SCAN+rVV10", "starting_structure": "a calculated one, made by putting other elements into a structure from the Materials Project or the Crystallography Open Database and relaxing it with the learned potential PET-OMat"}, "ground_state": {"method": "r²SCAN+rVV10", "program": "dft", "energy_above_hull_meV_per_atom": 0, "magnetic_order": "antiferromagnetic"}, "notes_on_the_results": {"notes": ["They are fitted to E = −Σ J e·e over pairs of unit vectors, so a positive J favours parallel spins. There are 9 couplings, out to 8.7 Å, which take in those of longer bonds. Of the couplings, 1 is too small to tell from none, and taken as none. The fit has no separate term for one bond within that reach, at 7.72 Å, so its coupling is either missing or taken in by others. The model lacks a coupling between spins two steps apart along a row of neighbours, at 8.8 Å, which no order in a merely doubled cell can show. The fit misses the energies by 0.01 meV per spin, where those energies span 4.3 meV per spin.", "All of one atom's couplings add up to: Gd +3.87 meV. In such a sum each counts as positive where it favours this order. In the model, parallel spins lie 4.3 meV per spin above this order, with the structure held.", "In the model this order is stable against every small turn, so no spiral, canting or other order lies lower. But the coupling that the model lacks, two steps along a row, can turn such an order into a spiral, and usually lowers the ordering temperature. So a spiral isn't ruled out for the crystal."]}, "run_times": {"this_property": ["r²SCAN+rVV10 single point, 17 runs (spin-polarised): from 19 s (16 atoms, 48 k-points) to 2.1 min (32 atoms, 40 k-points) on 16 vCPUs (Intel Xeon), summing to 16 min.", "UppASD, classical Heisenberg Monte Carlo temperature scan with the model's ground state and spin waves (4 spins and 32 couplings per cell, supercells of some thousands of spins): 36 s on 16 vCPUs (AMD EPYC).", "Together these used 4.4 vCPU-hours."]}}